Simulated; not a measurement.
{"formula": "NaNi(CO3)2", "space_group": "R-3", "property": "relaxed structure and formation energy", "method": {"name": "r²SCAN+U (U = 2.4 eV on Ni)", "program": "dft", "known_error": "On oxides and halides with a U in our tests, it missed measured formation enthalpies by 0.03 eV per atom and volumes by 1% on average. Its competing phases and elements may have used any of our builds. Put on one zero, their energies agreed within 0.13 meV per atom in nine of ten, but about one magnetic run in fifty ended in another state."}, "notes": ["A learned potential took the relaxation's first steps, and DFT finished it. No distortion of lower symmetry was looked for, except any that an order of spins or orbitals brings, so the crystal may be unstable against one.", "The hull is built from a list of measured and predicted phases of these elements, in the same method. Most of those were relaxed by a learned potential and then loosely by DFT, which in a few left the potential's cell as it was.", "The energies of the metals with a U, and of O₂, F₂ and Cl₂, each have a shift that is fitted to measured formation enthalpies.", "The states at the Fermi level are averaged over about 0.1 eV.", "The formation energy is relative to bcc Na, Ni's fitted energy, graphite and O₂'s fitted energy.", "Our list of phases has no other structure of this formula, so none was compared.", "r²SCAN+U can choose the wrong magnetic order, or give one to a crystal that really has none."], "caution": "Some of these results are doubtful; see the notes after them.", "structure": {"cell": {"a": 4.698, "c": 16.136}, "sites": [["Na", "3a", 0, 0, 0], ["Ni", "3b", 0, 0, 0.5], ["C", "6c", 0, 0, 0.2379], ["O", "18f", 0.0247, 0.2835, 0.2391]], "relaxed_in": "r²SCAN+U (U = 2.4 eV on Ni)", "before_relaxation": {"source": "a calculated one from the Alexandria database", "space_group": "R-3", "cell": {"a": 4.744, "c": 16.229}, "sites": [["Na", "3a", 0, 0, 0], ["Ni", "3b", 0, 0, 0.5], ["C", "6c", 0, 0, 0.2363], ["O", "18f", 0.0299, 0.2869, 0.2379]]}}, "values": {"formation_energy_eV_per_atom": -1.528, "energy_above_hull_meV_per_atom": 36, "band_gap_eV": 0.0, "states_at_fermi_level_per_eV_per_atom": 0.17, "unenhanced_sommerfeld_coefficient_mJ_per_K2_per_mol_of_atoms": 0.4, "density_g_per_cm3": 3.26, "volume_Å3_per_atom": 10.28, "magnetic_order": "ferromagnetic", "kind_of_order_is_decided_in_this_method": false, "net_moment_μB_per_formula_unit": 1.0, "dimensions_of_bonding": 3, "is_polar": false, "nearest_neighbours_Å": {"C–O": 1.28, "Ni–O": 2.02, "Na–O": 2.36}, "neighbours": {"Na": "6 O at 2.36 Å [NaO₆ octahedron, angles 83 to 97°]", "Ni": "6 O at 2.02 Å [NiO₆ octahedron]", "C": "3 O at 1.28 Å", "O": "1 C at 1.28 Å, 1 Ni at 2.02 Å (C–O–Ni 125°) and 1 Na at 2.36 Å"}, "shortest_distances_of_other_pairs_Å": {"Na–Ni": 3.82}, "lowest_mixture_of_other_formulas": [{"formula": "NiCO3", "space_group": "R-3c", "share_of_atoms": 0.5, "formation_energy_eV_per_atom": -1.506, "structure_is_from": "the Materials Project"}, {"formula": "Na2C2O5", "space_group": "P-1", "share_of_atoms": 0.45, "formation_energy_eV_per_atom": -1.802, "structure_is_from": "our own calculations"}, {"formula": "O2", "share_of_atoms": 0.05}], "energy_above_that_mixture_meV_per_atom": 36}, "notes_on_the_results": {"notes": ["Through its 6 O, Na shares corners with 6 Ni and 6 C. Through its 6 O, Ni shares corners with 6 Na and 6 C. Through its 3 O, C shares corners with 3 Na and 3 Ni.", "The magnetic order is undecided, since the lowest states are too close to rank with confidence.", "Occupations of the d shells' natural orbitals, out of 1 for each spin, with U = 2.4 eV on Ni: Ni, majority 1.00 × 3, 0.94 × 2 and minority 1.00 × 3, 0.15 × 2.", "The electrons with a U may settle in several states, and this is the lowest that a search found in this cell.", "Its electrons could fill whole bands, but these overlap the next by at least 0.73 eV.", "The crystal comes out as a metal with its U, which suits insulators: a U favours moments, and an order of charges or orbitals that would open a gap can be missed."]}, "run_times": {"relaxation_and_ground_state": ["The learned potential PET-OMat, first guess at the structure, which DFT may not use (10 atoms): 8 s on 4 vCPUs (AMD EPYC).", "r²SCAN+U single point, 8 runs (10 atoms): from 6 s (196 k-points, light settings) to 18 s (256 k-points, spin-polarised, light settings) on 4 vCPUs (Intel Xeon), summing to 90 s.", "r²SCAN+U single point, 8 runs (spin-polarised): from 4 s (20 atoms, 98 k-points, light settings) to 1.7 min (40 atoms, 256 k-points) on 16 vCPUs, summing to 3.5 min.", "r²SCAN+U search for the lowest filling of the orbitals, 2 runs (10 atoms, 25 k-points, spin-polarised, light settings): 8 to 13 s each on 4 vCPUs (Intel Xeon).", "r²SCAN+U relaxation, 2 runs (spin-polarised): 13 s (10 atoms, 432 k-points, 8 steps) and 34 s (40 atoms, 120 k-points, 5 steps) on 16 vCPUs.", "r²SCAN+U single point with band energies, 6 runs (10 atoms, 1,024 k-points, spin-polarised): from 7 s (bands at 38 k-points) to 41 s (bands at 729 k-points) on 16 vCPUs, summing to 1.9 min.", "Together these used 1.8 vCPU-hours."]}}